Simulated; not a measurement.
{"formula": "Ba3Pd3Zn", "space_group": "Cmcm", "property": "relaxed structure and formation energy", "method": {"name": "r²SCAN", "program": "dft", "known_error": "On alloys and other crystals with few anions or none in our tests, it missed measured formation enthalpies by 0.05 eV per atom and volumes by 1.5% on average. Its competing phases and elements may have used any of our builds. Put on one zero, their energies agreed within 0.13 meV per atom in nine of ten, but about one magnetic run in fifty ended in another state."}, "notes": ["A learned potential took the relaxation's first steps, and DFT finished it. No distortion of lower symmetry was looked for, except any that an order of spins or orbitals brings, so the crystal may be unstable against one.", "The hull is built from a list of measured and predicted phases of these elements, in the same method. Most of those were relaxed by a learned potential and then loosely by DFT, which in a few left the potential's cell as it was.", "In our tests the cohesive energies of 22 transition metals missed by 0.4 eV per atom on average, and a compound carries its elements' errors in proportion.", "The states at the Fermi level are averaged over about 0.1 eV.", "A label such as Ba1 counts that element's sites, in the structure's order.", "The formation energy is relative to bcc Ba, fcc Pd (ferromagnetic in r²SCAN, unlike the real metal; the moments lower that metal by about 10 meV per Pd atom) and hcp Zn."], "values": {"formation_energy_eV_per_atom": -0.541, "energy_above_hull_meV_per_atom": 30, "cohesive_energy_eV_per_atom": 3.38, "band_gap_eV": 0.0, "states_at_fermi_level_per_eV_per_atom": 0.54, "unenhanced_sommerfeld_coefficient_mJ_per_K2_per_mol_of_atoms": 1.28, "density_g_per_cm3": 6.78, "volume_Å3_per_atom": 27.86, "magnetic_order": "none", "dimensions_of_bonding": 3, "is_polar": false, "nearest_neighbours_Å": {"Pd–Zn": 2.64, "Pd–Pd": 2.82, "Ba–Pd": 3.16}, "neighbours": {"Ba1": "7 Pd (2 at 3.16, 4 at 3.47 and 1 at 3.58 Å), 2 Zn at 3.75 Å and 6 Ba (2 at 3.86 and 4 at 4.08 Å)", "Ba2": "6 Pd at 3.26 to 3.38 Å, 3 Zn (1 at 3.63 and 2 at 3.73 Å) and 5 Ba (1 at 3.86, 2 at 3.93 and 2 at 4.08 Å)", "Pd1": "2 Pd at 3.00 Å and 7 Ba (2 at 3.16, 4 at 3.26 and 1 at 3.58 Å)", "Pd2": "2 Zn at 2.64 Å, 2 Pd at 2.82 and 3.00 Å and 6 Ba at 3.28 to 3.47 Å", "Zn": "4 Pd at 2.64 Å and 8 Ba (2 at 3.63, 4 at 3.73 and 2 at 3.75 Å) [icosahedron]"}, "lowest_mixture_of_other_formulas": [{"formula": "BaPd", "space_group": "P6_3/mmc", "share_of_atoms": 0.571, "formation_energy_eV_per_atom": -0.589, "structure_is_from": "the Materials Project"}, {"formula": "BaPdZn", "space_group": "P6_3/mmc", "share_of_atoms": 0.429, "formation_energy_eV_per_atom": -0.546, "structure_is_from": "OQMD"}], "energy_above_that_mixture_meV_per_atom": 30}, "structure": {"cell": {"a": 4.47, "b": 11.625, "c": 15.01}, "sites": [["Ba", "4c", 0, 0.0077, 0.25], ["Ba", "8f", 0, 0.2817, 0.1048], ["Pd", "4c", 0, 0.6996, 0.25], ["Pd", "8f", 0, 0.4342, 0.5791], ["Zn", "4a", 0, 0, 0]], "relaxed_in": "r²SCAN", "before_relaxation": {"source": "a guess, made by putting other elements into another crystal's structure, and relaxing or resizing it with learned potentials", "space_group": "Cmcm", "cell": {"a": 4.479, "b": 11.438, "c": 15.006}, "sites": [["Ba", "4c", 0, 0.008, 0.25], ["Ba", "8f", 0, 0.2835, 0.1049], ["Pd", "4c", 0, 0.6991, 0.25], ["Pd", "8f", 0, 0.4323, 0.5788], ["Zn", "4a", 0, 0, 0]]}}, "notes_on_the_results": {"notes": ["Another structure of this formula, one from Alexandria in space group C2/m, lies 8 meV per atom below the crystal. That structure has a formation energy of −0.549 eV per atom and 28.2 Å³ per atom, and is listed with 14 atoms in its primitive cell. On its own mesh of k-points, that structure's gap is zero in r²SCAN.", "The relaxed crystal is itself among the listed phases, one built by analogy with a form of Ca₃Pd₃Zn.", "No lower state came from starting with parallel or opposed spins."]}, "run_times": {"relaxation_and_ground_state": ["The learned potential PET-MAD, first guess at the structure, which DFT may not use (14 atoms): 13 s on 4 vCPUs (AMD EPYC).", "r²SCAN single point, 2 runs (14 atoms): 25 s (24 k-points, spin-polarised) and 26 s (96 k-points, light settings) on 4 vCPUs (Intel Xeon).", "r²SCAN single point, 9 runs: from 8 s (14 atoms, 96 k-points, spin-polarised, light settings) to 25 s (28 atoms, 48 k-points, spin-polarised, light settings) on 16 vCPUs, summing to 2.0 min.", "r²SCAN relaxation (14 atoms, 120 k-points, 5 steps): 13 s on 16 vCPUs (AMD EPYC).", "r²SCAN single point with band energies (14 atoms, 180 k-points, bands at 130 k-points): 24 s on 16 vCPUs (Intel Xeon).", "Together these used 47 vCPU-minutes."]}}